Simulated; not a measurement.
{"formula": "KHgI3·H2O", "space_group": "Pna2_1", "property": "spin–orbit splittings at the band edges", "method": {"name": "r²SCAN with spin–orbit coupling", "program": "dft", "known_error": "In our tests on 11 semiconductors with no atom heavier than tellurium, r²SCAN's split-off energies were typically 5% under the measured ones (in Carrier and Wei, arXiv:cond-mat/0403409), while its gaps are usually too narrow, and its spin splittings have had only one test against measurement (Sakano et al., arXiv:1205.3005)."}, "notes": ["The bands, and so the gap, were made self-consistent with spin–orbit coupling, with no atom moved.", "Coordinates of k are in the reciprocal axes of the conventional cell.", "The remaining notes are on the crystal's structure and ground state.", "The gap in r²SCAN+rVV10 is typically 20 to 30% too narrow, by our tests.", "With spin–orbit coupling a gap in r²SCAN+rVV10 is usually too narrow, so it needn't be nearer the real one than the gap without."], "caution": "The crystal's structure or ground state is in some doubt; see the notes after the results.", "values": {"r²SCAN_gap_without_the_coupling_eV": 2.08, "r²SCAN_gap_with_the_coupling_eV": 1.82, "valence_top_at": "near k = (0.02, 0, 0)", "conduction_bottom_at": "near k = (0.02, 0, 0)", "valence_spin_splitting_meV": 4, "valence_spin_splitting_coefficient_α_eV_Å": 0.14, "conduction_spin_splitting_meV": 10, "conduction_spin_splitting_coefficient_α_eV_Å": 0.33}, "structure": {"cell": {"a": 8.589, "b": 9.114, "c": 11.512}, "sites": [["K", "4a", 0.0432, 0.1683, 0], ["Hg", "4a", 0.2409, 0.693, 0.1508], ["O", "4a", 0.1488, 0.5906, 0.5142], ["H", "4a", 0.1334, 0.5498, 0.5913], ["H", "4a", 0.1179, 0.5118, 0.4625], ["I", "4a", 0.0044, 0.7763, 0.9886], ["I", "4a", 0.2284, 0.4256, 0.8044], ["I", "4a", 0.2389, 0.4031, 0.2121]], "relaxed_in": "r²SCAN+rVV10", "starting_structure": "a calculated one from the Materials Project"}, "ground_state": {"method": "r²SCAN+rVV10", "program": "dft", "energy_above_hull_meV_per_atom": 0, "magnetic_order": "none"}, "notes_on_the_results": {"notes": ["Without the coupling, neither edge is a threefold level that lies clear of the other bands, so no split-off energy is given.", "Spins at the valence edge: the band's two branches lie 4.3 meV apart. The edge lies 0.015 Å⁻¹ from Γ, where time reversal makes them meet, and under 1 meV higher than the band there. Near Γ they part by 2αk, with a linear coefficient α of 0.14 eV Å along [1 0 0] and next to nothing across it. The spins keep mostly to one axis, along [0 1 0]. Their component along it makes up 100% of their squared length, with each direction of k weighted by its splitting squared. But the spin–orbit field that splits the branches keeps less to one axis than the spins do, since they follow it more fully along some axes than along others. The field's share, which is the largest α² over the sum of α² along α's three principal axes, is 93%, and counts as the overall share. Rashba's pattern makes up 56% of the spins' squared length, with the same weights.", "Spins at the conduction edge: the band's two branches lie 10 meV apart. The edge lies 0.015 Å⁻¹ from Γ, where time reversal makes them meet, and 2.0 meV lower than the band there. Near Γ they part by 2αk, with a linear coefficient α of 0.33 eV Å along [1 0 0] and next to nothing across it. The spins keep mostly to one axis, along [0 1 0]. Their component along it makes up 100% of their squared length, with each direction of k weighted by its splitting squared. Rashba's pattern makes up 50% of the spins' squared length, with the same weights.", "The remaining notes are on the crystal's structure and ground state.", "The ground state's band edges weren't searched for again with spin–orbit coupling, so its gap with that may be too wide."]}, "run_times": {"this_property": ["r²SCAN single point (32 atoms, 18 k-points): 58 s on 4 vCPUs (AMD EPYC).", "r²SCAN single point (32 atoms, 54 k-points): 18 s on 16 vCPUs (AMD EPYC).", "r²SCAN single point with band energies, 2 runs (32 atoms, 18 k-points): 9 s (bands at 4 k-points) and 58 s (bands at 47 k-points) on 16 vCPUs (AMD EPYC).", "r²SCAN+SOC single point with band energies (32 atoms, 18 k-points, with a search for the band edges over many further k-points): 5.8 min on 16 vCPUs (AMD EPYC).", "Together these used 2.0 vCPU-hours."]}}